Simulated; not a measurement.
{"formula": "Ni15RhGe4", "space_group": "P4/mmm", "property": "relaxed structure and formation energy", "method": {"name": "r²SCAN", "program": "dft", "known_error": "On magnetic metals in our tests, it missed measured formation enthalpies by 0.08 eV per atom and volumes by 2% on average. Its competing phases and elements may have used any of our builds. Put on one zero, their energies agreed within 0.13 meV per atom in nine of ten, but about one magnetic run in fifty ended in another state."}, "notes": ["A learned potential took the relaxation's first steps, and DFT finished it. No distortion of lower symmetry was looked for, except any that an order of spins or orbitals brings, so the crystal may be unstable against one.", "The hull is built from a list of measured and predicted phases of these elements, in the same method. Most of those were relaxed by a learned potential and then loosely by DFT, which in a few left the potential's cell as it was.", "In our tests the cohesive energies of 22 transition metals missed by 0.4 eV per atom on average, and a compound carries its elements' errors in proportion.", "The states at the Fermi level are averaged over about 0.1 eV.", "A label such as Ni1 counts that element's sites, in the structure's order.", "The formation energy is relative to ferromagnetic fcc Ni, fcc Rh and diamond Ge.", "Our list of phases has no other structure of this formula, so none was compared.", "The calculation leaves out spin–orbit coupling, which is strong on Rh, and can change or remove the moments, and with them the order and any gap.", "r²SCAN can give a metal moments that are too large, or that the real one lacks, and can choose the wrong order."], "caution": "Some of these results are doubtful; see the notes after them.", "structure": {"cell": {"a": 3.549, "c": 17.701}, "sites": [["Ni", "1a", 0, 0, 0], ["Ni", "2e", 0, 0.5, 0.5], ["Ni", "2g", 0, 0, 0.2021], ["Ni", "2g", 0, 0, 0.4006], ["Ni", "4i", 0, 0.5, 0.102], ["Ni", "4i", 0, 0.5, 0.3012], ["Rh", "1c", 0.5, 0.5, 0], ["Ge", "2h", 0.5, 0.5, 0.2023], ["Ge", "2h", 0.5, 0.5, 0.4006]], "relaxed_in": "r²SCAN", "before_relaxation": {"source": "a calculated one from the Alexandria database", "space_group": "P4/mmm", "cell": {"a": 3.59, "c": 17.883}, "sites": [["Ni", "1a", 0, 0, 0], ["Ni", "2e", 0, 0.5, 0.5], ["Ni", "2g", 0, 0, 0.2011], ["Ni", "2g", 0, 0, 0.4002], ["Ni", "4i", 0, 0.5, 0.1019], ["Ni", "4i", 0, 0.5, 0.3005], ["Rh", "1c", 0.5, 0.5, 0], ["Ge", "2h", 0.5, 0.5, 0.2014], ["Ge", "2h", 0.5, 0.5, 0.4005]]}}, "values": {"formation_energy_eV_per_atom": -0.172, "energy_above_hull_meV_per_atom": 38, "cohesive_energy_eV_per_atom": 4.71, "band_gap_eV": 0.0, "states_at_fermi_level_per_eV_per_atom": 0.68, "unenhanced_sommerfeld_coefficient_mJ_per_K2_per_mol_of_atoms": 1.61, "density_g_per_cm3": 9.49, "volume_Å3_per_atom": 11.15, "magnetic_order": "ferromagnetic", "kind_of_order_is_decided_in_this_method": false, "net_moment_μB_per_formula_unit": 5.23, "dimensions_of_bonding": 3, "is_polar": false, "nearest_neighbours_Å": {"Ni–Ge": 2.49, "Ni–Ni": 2.5, "Ni–Rh": 2.51}, "neighbours": {"Ni1": "4 Rh at 2.51 Å and 8 Ni at 2.53 Å [cuboctahedron]", "Ni2, Ni3, Ni4 and Ni6": "4 Ge at 2.49 to 2.51 Å and 8 Ni at 2.50 to 2.51 Å [cuboctahedron]", "Ni5": "8 Ni (6 at 2.51 and 2 at 2.53 Å), 2 Ge at 2.51 Å and 2 Rh at 2.53 Å [cuboctahedron]", "Rh": "12 Ni (4 at 2.51 and 8 at 2.53 Å) [cuboctahedron]", "Ge1 and Ge2": "12 Ni at 2.49 to 2.51 Å [cuboctahedron]"}, "shortest_distances_of_other_pairs_Å": {"Ge–Ge": 3.51, "Rh–Rh": 3.55, "Rh–Ge": 3.58}, "lowest_mixture_of_other_formulas": [{"formula": "Ni3Ge", "space_group": "Pm-3m", "share_of_atoms": 0.6, "formation_energy_eV_per_atom": -0.244, "structure_is_from": "the Materials Project"}, {"formula": "Ni", "share_of_atoms": 0.25}, {"formula": "NiRhGe", "space_group": "Pnma", "share_of_atoms": 0.15, "formation_energy_eV_per_atom": -0.426, "structure_is_from": "OQMD"}], "energy_above_that_mixture_meV_per_atom": 38}, "notes_on_the_results": {"notes": ["The relaxed crystal is itself among the listed phases, one from Alexandria.", "The magnetic order is undecided, since the lowest states are too close to rank with confidence."]}, "run_times": {"relaxation_and_ground_state": ["The learned potential PET-OMat, first guess at the structure, which DFT may not use (20 atoms): 16 s on 4 vCPUs (Intel Xeon).", "r²SCAN single point, 2 runs (20 atoms): 47 s (256 k-points, light settings) and 48 s (50 k-points, spin-polarised) on 4 vCPUs (Intel Xeon).", "r²SCAN single point, 27 runs (spin-polarised): from 12 s (20 atoms, 256 k-points, light settings) to 6.1 min (40 atoms, 128 k-points, light settings) on 16 vCPUs, summing to 29 min.", "r²SCAN relaxation (20 atoms, 256 k-points, spin-polarised, 5 steps): 43 s on 16 vCPUs (Intel Xeon).", "r²SCAN single point with band energies (20 atoms, 968 k-points, bands at 130 k-points, spin-polarised): 65 s on 16 vCPUs (AMD EPYC).", "Together these used 8.3 vCPU-hours."]}}